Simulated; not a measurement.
{"formula": "AgTaO3", "space_group": "P4/mbm", "property": "Seebeck coefficient against doping and temperature", "of": {"carriers": "electrons"}, "method": {"name": "Boltzmann equation at a constant relaxation time, on HSE06's bands with spin–orbit coupling, as our own script fitted them to its levels and r²SCAN's", "program": "The DFT code and BoltzTraP2 26.3.1"}, "notes": ["BoltzTraP2 interpolated the bands from 329 k-points that symmetry leaves distinct, and misses further points near the edges by about 2 meV.", "Each mass is that of one parabolic band with as many electrons and the same conductivity or Seebeck coefficient.", "The values without an axis are for grains of all orientations side by side.", "While one sign of carrier conducts, the coefficient depends on how the relaxation time changes with energy, and not on its length. The second set of values has scattering in proportion to the density of states, which in doped crystals missed measurements by more, nearly always falling short, and sometimes had the wrong sign.", "The highest power factor is sought among the dopings of 10¹⁷ to 10²¹ per cm³ that give the coefficient the carriers' own sign, and leave the Fermi level within 0.5 eV of the gap.", "Doping only moves the Fermi level in the static crystal's bands, which is crude at 10²¹ per cm³. Phonon drag and polarons are left out, and whether the crystal can be so doped or so heated isn't calculated.", "The remaining notes are on the crystal's structure and ground state.", "r²SCAN puts Cu's and Ag's filled d levels too high, so such a compound's gap is typically 0.8 to 1.5 eV too narrow, and can close."], "caution": "Some of these results are doubtful; see the notes after them.", "structure": {"cell": {"a": 5.537, "c": 3.964}, "sites": [["Ag", "2c", 0, 0.5, 0.5], ["Ta", "2a", 0, 0, 0], ["O", "2b", 0, 0, 0.5], ["O", "4g", 0.2044, 0.7044, 0]], "relaxed_in": "r²SCAN", "starting_structure": "a calculated one from the Open Quantum Materials Database"}, "values": {"net_doping_per_cm3": [1e+18, 1e+19, 1e+20, 1e+21], "seebeck_coefficient_microvolt_per_K": {"300 K": [-562, -366, -185, -54], "600 K": [-660, -462, -268, -101], "900 K": [-711, -513, -317, -136]}, "seebeck_coefficient_with_scattering_by_density_of_states_microvolt_per_K": {"300 K": [-490, -296, -127, -31], "600 K": [-601, -403, -216, -71], "900 K": [-661, -463, -270, -105]}, "seebeck_coefficient_by_axis_microvolt_per_K": {"a": {"300 K": [-562, -366, -184, -61], "600 K": [-665, -467, -274, -111], "900 K": [-721, -523, -327, -147]}, "c": {"300 K": [-563, -366, -185, -47], "600 K": [-655, -457, -263, -89], "900 K": [-702, -503, -307, -123]}}, "conductivity_over_relaxation_time_1e18_per_ohm_m_s": {"300 K": [0.062, 0.62, 6.0, 52], "600 K": [0.057, 0.57, 5.6, 51], "900 K": [0.053, 0.53, 5.3, 49]}, "conductivity_over_relaxation_time_by_axis_1e18_per_ohm_m_s": {"a": {"300 K": [0.045, 0.45, 4.3, 39], "600 K": [0.042, 0.41, 4.1, 39], "900 K": [0.04, 0.4, 4.0, 39]}, "c": {"300 K": [0.096, 0.96, 9.3, 78], "600 K": [0.087, 0.87, 8.5, 73], "900 K": [0.079, 0.79, 7.8, 68]}}, "fermi_level_above_the_conduction_band_bottom_eV": {"300 K": [-0.1, -0.04, 0.03, 0.19], "600 K": [-0.26, -0.14, -0.02, 0.18], "900 K": [-0.45, -0.27, -0.08, 0.16]}, "conductivity_mass_in_electron_masses": {"300 K": [0.46, 0.46, 0.47, 0.54], "600 K": [0.5, 0.5, 0.51, 0.56], "900 K": [0.53, 0.53, 0.54, 0.58]}, "seebeck_mass_in_electron_masses": {"300 K": [1.7, 1.7, 1.8, 1.8], "600 K": [1.8, 1.8, 1.8, 1.8], "900 K": [1.8, 1.8, 1.8, 1.8]}, "highest_power_factor_over_relaxation_time_1e10_W_per_m_K2_s": {"300 K": 22, "600 K": 56, "900 K": 91}, "doping_at_that_power_factor_per_cm3": {"300 K": 2e+20, "600 K": 5e+20, "900 K": 8e+20}, "seebeck_coefficient_at_that_power_factor_microvolt_per_K": {"300 K": -129, "600 K": -148, "900 K": -155}, "gap_of_these_bands_eV": 3.13}, "ground_state": {"method": "r²SCAN", "program": "dft", "energy_above_hull_meV_per_atom": 2, "magnetic_order": "none"}, "notes_on_the_results": {"notes": ["The bands are r²SCAN's, corrected by a fit to HSE06's own levels at 39 k-points. Near the edges the fit misses a point that is left out of it by about 3 meV, on average.", "The bands have a gap of 3.13 eV, against a gap of 2.02 eV in r²SCAN with spin–orbit coupling.", "Within 0.3 eV of their bottom, the conduction bands have minima at M (one valley, shared by 2 bands), at Γ (one valley, 0.02 eV higher), at Γ (one valley, 0.11 eV higher) and at Z (one valley, 0.19 eV higher). Valleys with a barrier of under 15 meV between them count as one."], "on_the_method": {"known_error": "In our only tests with gaps over 1 eV in r²SCAN, on three oxides and TiCoSb, whose gaps reach 2.2 eV, it fell short of all 14 measured coefficients, typically by a third."}}, "run_times": {"this_property": ["r²SCAN+SOC single point with band energies, 5 runs (10 atoms, 72 k-points): from 10 s (bands at 42 k-points) to 19 s (bands at 141 k-points) on 16 vCPUs (AMD EPYC), summing to 69 s.", "r²SCAN+SOC single point with band energies, 3 runs (10 atoms, 72 k-points): from 13 s (bands at 5 k-points) to 15 s (bands at 9 k-points) on 4 vCPUs (AMD EPYC), summing to 42 s.", "Gaussian-process model of a hybrid's correction to the bands, 3 runs: 3 s each on 4 vCPUs (AMD EPYC), summing to 9 s.", "HSE06+SOC single point with band energies, 2 runs (10 atoms, 45 k-points, light settings): 68 s (bands at 12 k-points) and 69 s (bands at 18 k-points) on 16 vCPUs (AMD EPYC).", "BoltzTraP2, band interpolation and Boltzmann transport (10 atoms, 10 bands, 329 irreducible k-points): 20 s on 4 vCPUs (AMD EPYC).", "BoltzTraP2, band interpolation and search for valleys (10 atoms, 10 bands, 329 irreducible k-points): 18 s on 4 vCPUs (AMD EPYC).", "Together these used 61 vCPU-minutes."]}}